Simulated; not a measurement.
{"formula": "In2CrPuO8", "space_group": "Cmmm", "property": "relaxed structure and formation energy", "method": {"name": "r²SCAN+U (U = 1 eV on Cr and 1 eV on Pu)", "program": "dft", "known_error": "On 18 oxides and halides of Np and Pu in our tests, each left out of the fit of its elements' energies, it missed measured formation enthalpies by 0.04 eV per atom on average, but, partly against estimated enthalpies, it put some halides 0.05 to 0.27 too low."}, "notes": ["A learned potential took the relaxation's first steps, and DFT finished it. No distortion of lower symmetry was looked for, except any that an order of spins or orbitals brings, so the crystal may be unstable against one.", "The values with spin–orbit coupling rest on a further run, with no atom moved and the spins started along c. All the others leave it out.", "The hull is built from a list of measured and predicted phases of these elements, in the same method. Most of those were relaxed by a learned potential and then loosely by DFT, which in a few left the potential's cell as it was.", "The energies of the metals with a U, and of O₂, F₂ and Cl₂, each have a shift that is fitted to measured formation enthalpies.", "The density takes Pu's mass number as 244.", "A label such as O1 counts that element's sites, in the structure's order.", "The formation energy is relative to tetragonal In, Cr's fitted energy, Pu's fitted energy and O₂'s fitted energy.", "Our list of phases has no other structure of this formula, so none was compared.", "The moments on plutonium are the spins alone, without the orbital moment, which opposes the spin and is usually as large or larger. The real moments on plutonium, and their order, may be quite different, or they may vanish.", "Plutonium has no stable isotope, so this crystal is radioactive.", "The formation energy isn't corrected for spin–orbit coupling.", "In our tests on oxides, the gap in r²SCAN with a U missed measured ones by 0.5 eV on average, and was about as often too wide as too narrow.", "r²SCAN+U can choose the wrong magnetic order, or give one to a crystal that really has none."], "caution": "Some of these results are doubtful; see the notes after them.", "structure": {"cell": {"a": 6.7, "b": 6.882, "c": 6.425}, "sites": [["In", "4k", 0, 0, 0.2375], ["Cr", "2b", 0.5, 0, 0], ["Pu", "2c", 0.5, 0, 0.5], ["O", "4g", 0.2224, 0, 0], ["O", "4h", 0.1965, 0, 0.5], ["O", "8n", 0, 0.3181, 0.2365]], "relaxed_in": "r²SCAN+U (U = 1 eV on Cr and 1 eV on Pu)", "before_relaxation": {"source": "a calculated one from the Alexandria database", "space_group": "Cmmm", "cell": {"a": 6.849, "b": 7.133, "c": 6.427}, "sites": [["In", "4k", 0, 0, 0.2383], ["Cr", "2b", 0.5, 0, 0], ["Pu", "2c", 0.5, 0, 0.5], ["O", "4g", 0.2113, 0, 0], ["O", "4h", 0.2005, 0, 0.5], ["O", "8n", 0, 0.3206, 0.2555]]}}, "values": {"formation_energy_eV_per_atom": -2.106, "energy_above_hull_meV_per_atom": 127, "band_gap_eV": 0.3, "gap_is_direct": false, "least_direct_gap_eV": 0.67, "density_g_per_cm3": 7.33, "volume_Å3_per_atom": 12.34, "magnetic_order": "ferromagnetic", "kind_of_order_is_decided_in_this_method": true, "net_moment_μB_per_formula_unit": 4.0, "band_gap_with_spin_orbit_eV": 0.31, "dimensions_of_bonding": 3, "is_polar": false, "nearest_neighbours_Å": {"Cr–O": 1.86, "Pu–O": 2.03, "In–O": 2.13}, "neighbours": {"In": "6 O (2 at 2.13, 2 at 2.14 and 2 at 2.19 Å) [InO₆ octahedron, angles 76 to 98°]", "Cr": "6 O (2 at 1.86 and 4 at 1.97 Å) [CrO₆ octahedron, angles 79 to 101°]", "Pu": "6 O (2 at 2.03 and 4 at 2.11 Å) [PuO₆ octahedron, angles 73 to 107°]", "O1": "1 Cr at 1.86 Å and 2 In at 2.13 Å", "O2": "1 Pu at 2.03 Å and 2 In at 2.14 Å", "O3": "1 Cr at 1.97 Å, 1 Pu at 2.11 Å and 1 In at 2.19 Å"}, "shortest_distances_of_other_pairs_Å": {"In–In": 3.05, "Cr–Pu": 3.21, "In–Cr": 3.68, "In–Pu": 3.75}, "lowest_mixture_of_other_formulas": [{"formula": "In2O3", "space_group": "Ia-3", "share_of_atoms": 0.417, "formation_energy_eV_per_atom": -1.94, "structure_is_from": "the Materials Project"}, {"formula": "Cr5O12", "space_group": "Pbcn", "share_of_atoms": 0.283, "formation_energy_eV_per_atom": -1.84, "structure_is_from": "the Materials Project"}, {"formula": "PuO2", "space_group": "Fm-3m", "share_of_atoms": 0.25, "formation_energy_eV_per_atom": -3.613, "structure_is_from": "the Materials Project"}, {"formula": "O2", "share_of_atoms": 0.05}], "energy_above_that_mixture_meV_per_atom": 127}, "notes_on_the_results": {"notes": ["Through its 6 O, In shares edges with 2 In, and corners with 4 Cr and 4 Pu. Through its 6 O, Cr shares edges with 2 Pu, and corners with 8 In. Through its 6 O, Pu shares edges with 2 Cr, and corners with 8 In.", "The gap depends on the magnetic order: on the k-points of the final runs in r²SCAN+U, an order with opposed spins at +1.9 meV per Cr or Pu atom has a gap about 0.3 eV wider than the given order's.", "Occupations of the d and f shells' natural orbitals, out of 1 for each spin, with U = 1 eV on Cr and 1 eV on Pu: Cr, majority 0.97, 0.93, 0.44, 0.40, 0.38 and minority 0.32, 0.30, 0.19, 0.14, 0.11; Pu, majority 0.99, 0.98, 0.62, 0.41, 0.36, 0.26, 0.16 and minority 0.28, 0.25, 0.17, 0.12, 0.11, 0.07, 0.01. These 5f orbitals are found without spin–orbit coupling, which would mix them, so the real states are combinations of them.", "The electrons with a U may settle in several states, and this is the lowest that a search found in this cell.", "The band gap is indirect, from Γ to the zone-boundary point k = (0.5, 0.5, 0.5). Both edges of the gap belong to the majority spin. The least direct gap within one spin lies at Γ. Here k is in the reciprocal axes of the conventional cell.", "Spin–orbit coupling changes the gap by at most a third, and on average narrows the direct gaps by under a third of the least one, so the bands are taken not to be inverted by it."]}, "run_times": {"relaxation_and_ground_state": ["The learned potential PET-OMat, first guess at the structure, which DFT may not use (12 atoms): 11 s on 4 vCPUs (AMD EPYC).", "r²SCAN+U single point, 24 runs (12 atoms): from 16 s (32 k-points, spin-polarised, light settings) to 1.7 min (256 k-points, spin-polarised) on 4 vCPUs (Intel Xeon), summing to 19 min.", "r²SCAN+U single point, 18 runs (spin-polarised): from 15 s (24 atoms, 72 k-points, light settings) to 1.9 min (48 atoms, 48 k-points, light settings) on 16 vCPUs, summing to 13 min.", "r²SCAN+U search for the lowest filling of the orbitals, 2 runs (12 atoms, 3×3×3 k-mesh, spin-polarised, light settings): 16 to 57 s each on 4 vCPUs (Intel Xeon).", "r²SCAN+U relaxation (12 atoms, 128 k-points, spin-polarised, 9 steps): 2.1 min on 16 vCPUs (Intel Xeon).", "r²SCAN+U single point with band energies, 2 runs (12 atoms, 256 k-points, spin-polarised): 26 s (bands at 9 k-points) and 29 s (bands at 144 k-points) on 16 vCPUs (Intel Xeon).", "r²SCAN+U single point with band energies (12 atoms, 96 k-points, bands at 16 k-points, spin-polarised): 67 s on 4 vCPUs (Intel Xeon).", "r²SCAN+U+SOC single point with band energies, 2 runs (12 atoms, 96 k-points): 73 s (with a search for the band edges over many further k-points) and 1.8 min (bands at 16 k-points) on 16 vCPUs.", "Together these used 6.5 vCPU-hours."]}}